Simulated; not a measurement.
{"formula": "Co4PtGa5", "space_group": "P4/mmm", "property": "magnetic ground state among collinear orders", "method": {"name": "r²SCAN", "program": "dft", "known_error": "On metals of V to Ni other than oxides and halides in our tests, it told rightly whether a magnet has a net moment or is an antiferromagnet in 82 of 96, made strong magnets' net moments 14% too large on average, and gave moments to 13 of 22 that have no magnetic order. Its competing phases and elements may have used any of our builds. Put on one zero, their energies agreed within 0.13 meV per atom in nine of ten, but about one magnetic run in fifty ended in another state."}, "notes": ["The moments are spins alone, and a site's is that within a sphere whose radius is about 0.4 of its atom's shortest bond.", "A label such as Co1 counts that element's sites, in the structure's order.", "The values with spin–orbit coupling rest on a further run, with no atom moved and the spins started along c. All the others leave it out.", "r²SCAN puts the magnetic metals Cr, Fe and Co too low in energy beside many of their compounds, so one that has been made can seem unstable, most of all where that element is among its competing phases.", "Plain r²SCAN's moments in the antiferromagnetic metals that we tested were about right where the measured ones are large, but 1 to 2 μB too high where those are about 2 μB or less. Plain r²SCAN also gives moments, small or large, to many metals that have no magnetic order."], "caution": "Some of these results are doubtful; see the notes after them.", "values": {"magnetic_order": "antiferromagnetic", "kind_of_order_is_decided_in_this_method": true, "net_moment_μB_per_formula_unit": 0.0, "site_moments_μB": {"Co1": [0.94, -0.94], "Co2": [0.77, -0.77], "Pt": [0.08, -0.08]}, "with_spin_orbit": {"sizes_of_spin_moments_μB": {"Co": {"from": 0.76, "to": 0.93}}}, "without_it_on_the_same_k_points": {"sizes_of_spin_moments_μB": {"Co": {"from": 0.76, "to": 0.93}}}, "list_of_orders": [{"order": "the ground state's order (spins opposed in all of the Co2–Co2 pairs at 2.78 Å, all of the Co1–Co2 pairs at 2.80 Å, none of the Co1–Co1 pairs at 2.92 Å and none at 6.08 Å)", "energy_meV_per_magnetic_atom": -14.2}, {"order": "spins opposed in all of the Co2–Co2 pairs at 2.78 Å, half of the Co1–Co2 pairs at 2.80 Å, none of the Co1–Co1 pairs at 2.92 Å and none at 6.08 Å", "energy_meV_per_magnetic_atom": -9.4}, {"order": "spins opposed in all of the Co2–Co2 pairs at 2.78 Å, none of the Co1–Co2 pairs at 2.80 Å, none of the Co1–Co1 pairs at 2.92 Å and none at 6.08 Å", "energy_meV_per_magnetic_atom": -3.4}, {"order": "spins opposed in none of the Co2–Co2 pairs at 2.78 Å, all of the Co1–Co2 pairs at 2.80 Å, none of the Co1–Co1 pairs at 2.92 Å and none at 6.08 Å", "energy_meV_per_magnetic_atom": 0}]}, "structure": {"cell": {"a": 2.918, "c": 14.453}, "sites": [["Co", "2g", 0, 0, 0.2104], ["Co", "2g", 0, 0, 0.4039], ["Pt", "1a", 0, 0, 0], ["Ga", "1d", 0.5, 0.5, 0.5], ["Ga", "2h", 0.5, 0.5, 0.1175], ["Ga", "2h", 0.5, 0.5, 0.3083]], "relaxed_in": "r²SCAN", "starting_structure": "a calculated one from the Alexandria database"}, "ground_state": {"method": "r²SCAN", "program": "dft", "energy_above_hull_meV_per_atom": 58}, "notes_on_the_results": {"notes": ["By their coarse meshes of k-points, the list's energies can be several meV off.", "Spins are opposed in all of the Co2–Co2 pairs at 2.78 Å and in all of the Co1–Co2 pairs at 2.80 Å.", "This is the lowest state found from 32 collinear starts. The list's distances and energies, per Co, are from rougher runs with fewer k-points, on the structure relaxed from parallel spins. With the full k-points, and relaxed only where that promised a gain, this state lies 14.4 meV per Co below the state that parallel spins led to. Relaxing this order promised next to no gain, so its structure is the one to which the parallel start relaxed. Some spins of a parallel start turned over by themselves, so there is no relaxed parallel state to compare with. The list leaves out further states, from +1.2 up."]}}